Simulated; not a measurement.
{"formula": "BiMgO2F", "space_group": "P4mm", "property": "Seebeck coefficient against doping and temperature", "of": {"carriers": "electrons"}, "method": {"name": "Boltzmann equation at a constant relaxation time, on HSE06's bands with spin–orbit coupling, as our own script fitted them to its levels and r²SCAN's", "program": "The DFT code and BoltzTraP2 26.3.1", "known_error": "In our only tests with gaps over 1 eV in r²SCAN, on three oxides and TiCoSb, whose gaps reach 2.2 eV, it fell short of all 14 measured coefficients, typically by a third."}, "notes": ["BoltzTraP2 interpolated the bands from 407 k-points that symmetry leaves distinct, and misses further points near the edges by about 2 meV.", "Each mass is that of one parabolic band with as many electrons and the same conductivity or Seebeck coefficient.", "The values without an axis are for grains of all orientations side by side.", "While one sign of carrier conducts, the coefficient depends on how the relaxation time changes with energy, and not on its length. The second set of values has scattering in proportion to the density of states, which in doped crystals missed measurements by more, nearly always falling short, and sometimes had the wrong sign.", "The highest power factor is sought among the dopings of 10¹⁷ to 10²¹ per cm³ that give the coefficient the carriers' own sign, and leave the Fermi level within 0.5 eV of the gap.", "Doping only moves the Fermi level in the static crystal's bands, which is crude at 10²¹ per cm³. Phonon drag and polarons are left out, and whether the crystal can be so doped or so heated isn't calculated.", "The remaining notes are on the crystal's structure and ground state.", "With spin–orbit coupling a gap in r²SCAN is usually too narrow, so it needn't be nearer the real one than the gap without."], "caution": "Some of these results are doubtful; see the notes after them.", "values": {"net_doping_per_cm3": [1e+18, 1e+19, 1e+20, 1e+21], "seebeck_coefficient_microvolt_per_K": {"300 K": [-411, -215, -62, null], "600 K": [-488, -291, -113, null], "900 K": [-536, -339, -153, null]}, "seebeck_coefficient_with_scattering_by_density_of_states_microvolt_per_K": {"300 K": [-394, -198, -43, null], "600 K": [-459, -262, -83, null], "900 K": [-499, -302, -115, null]}, "seebeck_coefficient_by_axis_microvolt_per_K": {"a": {"300 K": [-416, -221, -65, null], "600 K": [-495, -298, -118, null], "900 K": [-543, -345, -158, null]}, "c": {"300 K": [-400, -204, -55, null], "600 K": [-473, -277, -102, null], "900 K": [-520, -323, -140, null]}}, "conductivity_over_relaxation_time_1e18_per_ohm_m_s": {"300 K": [0.049, 0.49, 5.6, null], "600 K": [0.052, 0.53, 5.6, null], "900 K": [0.054, 0.54, 5.6, null]}, "conductivity_over_relaxation_time_by_axis_1e18_per_ohm_m_s": {"a": {"300 K": [0.047, 0.48, 6.0, null], "600 K": [0.053, 0.54, 6.0, null], "900 K": [0.057, 0.57, 6.1, null]}, "c": {"300 K": [0.052, 0.52, 4.8, null], "600 K": [0.05, 0.5, 4.7, null], "900 K": [0.048, 0.48, 4.6, null]}}, "fermi_level_above_the_conduction_band_bottom_eV": {"300 K": [-0.07, 0.0, 0.16, null], "600 K": [-0.17, -0.05, 0.15, null], "900 K": [-0.3, -0.12, 0.13, null]}, "conductivity_mass_in_electron_masses": {"300 K": [0.58, 0.57, 0.51, null], "600 K": [0.54, 0.54, 0.5, null], "900 K": [0.52, 0.52, 0.5, null]}, "seebeck_mass_in_electron_masses": {"300 K": [0.53, 0.51, 0.45, null], "600 K": [0.48, 0.47, 0.45, null], "900 K": [0.46, 0.46, 0.45, null]}, "highest_power_factor_over_relaxation_time_1e10_W_per_m_K2_s": {"300 K": 2.6, "600 K": 7.2, "900 K": 13}, "doping_at_that_power_factor_per_cm3": {"300 K": 3e+19, "600 K": 8e+19, "900 K": 1e+20}, "seebeck_coefficient_at_that_power_factor_microvolt_per_K": {"300 K": -140, "600 K": -131, "900 K": -134}, "gap_of_these_bands_eV": 3.17}, "structure": {"cell": {"a": 3.836, "c": 4.833}, "sites": [["Bi", "1a", 0, 0, 0], ["Mg", "1b", 0.5, 0.5, 0.3704], ["O", "2c", 0.5, 0, 0.236], ["F", "1b", 0.5, 0.5, 0.7643]], "relaxed_in": "r²SCAN", "starting_structure": "a calculated one from the Open Quantum Materials Database"}, "ground_state": {"method": "r²SCAN", "program": "dft", "energy_above_hull_meV_per_atom": 2, "magnetic_order": "none"}, "notes_on_the_results": {"notes": ["The bands are r²SCAN's, corrected by a fit to HSE06's own levels at 83 k-points. Near the edges the fit misses a point that is left out of it by about 8 meV, on average.", "The bands have a gap of 3.17 eV, against a gap of 2.50 eV in r²SCAN with spin–orbit coupling.", "Within 0.3 eV of their bottom, the conduction bands have minima at a point near k = (0.03, 0.02, 0.5) (one valley, in one spin–orbit branch). Here k is in the reciprocal axes of the conventional cell. Valleys with a barrier of under 15 meV between them count as one. Where the coupling parts the spins, a valley that is named for a point may lie beside it.", "A null Seebeck coefficient at one doping is where the Fermi level would lie over 0.5 eV beyond the gap, which wasn't calculated.", "The remaining notes are on the crystal's structure and ground state.", "Without spin–orbit coupling, a wide gap in r²SCAN of an oxide of Bi is typically within about 10% of the measured edge of absorption."]}, "run_times": {"this_property": ["r²SCAN+SOC single point with band energies, 4 runs (5 atoms, 150 k-points): from 9 s to 18 s (both of those: bands at 15 k-points) on 4 vCPUs (Intel Xeon), summing to 52 s.", "r²SCAN+SOC single point with band energies, 2 runs (5 atoms, 150 k-points): 8 s (bands at 191 k-points) and 9 s (bands at 242 k-points) on 16 vCPUs (AMD EPYC).", "Gaussian-process model of a hybrid's correction to the bands, 4 runs: 1 to 2 s each on 4 vCPUs (AMD EPYC), summing to 7 s.", "HSE06+SOC single point with band energies, 3 runs (5 atoms, 64 k-points, light settings): from 18 s (bands at 28 k-points) to 21 s (bands at 20 k-points) on 16 vCPUs (AMD EPYC), summing to 59 s.", "BoltzTraP2, band interpolation and Boltzmann transport (5 atoms, 10 bands, 407 irreducible k-points): 26 s on 4 vCPUs (AMD EPYC).", "BoltzTraP2, band interpolation and search for valleys (5 atoms, 10 bands, 407 irreducible k-points): 21 s on 4 vCPUs (AMD EPYC).", "Together these used 27 vCPU-minutes."]}}